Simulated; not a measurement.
{"material": "amorphous SiO₂/largely crystalline HfO₂ with an oxide layer of 75% Mg and 25% Ca", "family": "dipole layers between amorphous silica and largely crystalline hafnia", "design": {"dopant": "Mg", "codopant": "Ca", "share": 25}, "added_cations_1e14_per_cm2": {"Ca": 1.81, "Mg": 5.44}, "method": "Learned potentials made this structure. NEP89 quenched the two films, and PET-MAD relaxed them, and then, with every mass set to 25 u, melted the middle of the stack at 5000 K, held it at 3200 K for 4.5 ps, cooled it to 1400 K in 9 ps and then to 100 K, and relaxed it. r²SCAN at 500 eV (PAW, Γ point, dipole correction) then relaxed it for up to 12 steps, towards 0.12 eV/Å. Atoms tagged 0 stayed where the potentials put them, and those tagged 2 moved as one body. The undoped stacks' and crystalline oxides' values were calculated beforehand in the DFT code, with the same PAW files. A threshold shift is the vacuum step of a blank, which is the same stack with a layer of HfO₂, less this stack's.", "check_against_measurements": "This method missed its check: for six elements, differences between mean shifts were 0.32 V off, where 0.25 was allowed and predicting no change gives 0.44. That supports a large change's direction, and not its size. The other quantities are unchecked. No measured shift was compared for Ca.", "limits": "There is no silicon channel, gate metal or fixed charge, and the layer was put at the interface by hand. The potentials have no explicit long-range electrostatics. PET-MAD's energies favour large dipoles more than r²SCAN's do, so it probably exaggerates differences between layers. The slab's free faces can set its gap. The melt's height is fixed by an assumed volume for each oxide, which the added thickness mostly repeats.", "note": "This is one small glass. Its step scatters from glass to glass by 0.6 to 1.2 V, depending on the layer, so only the mean of many is a prediction. A state's shares are as the DFT code divides it among the atoms, and another division would give other shares.", "zero_of_the_shifts": "The blank only adds HfO₂ to HfO₂, which should shift nothing, yet its vacuum step lies 0.26 ± 0.05 V from that of the stack with no layer, for an unknown cause. So the zero of these shifts is unsure by about that much, and those from the blank were mostly more negative than the measured ones.", "threshold_shift_of_all_cells_V": {"mean": -0.391, "standard_error": 0.074, "cells": 128, "mean_from_the_stack_with_no_layer": -0.126}, "r2SCAN": {"vacuum_step_hafnia_less_silica_eV": -1.242, "slab_gap_eV": 4.292, "highest_filled_state_shares": {"O": 0.95, "Si": 0.0, "Hf": 0.04, "Mg": 0.0, "Ca": 0.01}, "lowest_empty_state_shares": {"O": 0.39, "Si": 0.0, "Hf": 0.6, "Mg": 0.0, "Ca": 0.0}, "threshold_shift_V": -0.123, "largest_force_left_eV_per_angstrom": 0.106, "dopants": {"Ca": {"effective_coordination_number": 4.8, "oxygen_bond_angstrom": 2.317, "share_of_its_oxygens_on_Si": 0.36, "share_of_its_oxygens_on_Hf": 0.64}, "Mg": {"effective_coordination_number": 4.4, "oxygen_bond_angstrom": 2.021, "share_of_its_oxygens_on_Si": 0.75, "share_of_its_oxygens_on_Hf": 0.4}}, "Si_O_Si_bridges": 41, "oxygens_on_one_Si": 15, "O_O_bonds": 0}, "structure_from_the_learned_potentials": {"cell_angstrom": [10.5, 10.5, 28.0], "elements": "O O O O O Si Si O Si Si Si Si O O O O O O Si O O O Si O Si Si O Si Si O O O O O O Si O O O O Si O O O O Si Si Si O O O Si Si Si O O O O O O O Si O O O Si O O Si Si O O Hf O O O Hf Hf O O O O Hf O O Hf O O Hf O Hf O O O Hf O O O O O Hf Hf O O O O O O O Hf O O O O O O O Hf Hf Hf Hf O O O O O Hf O O Hf Hf O O Hf Hf O O Hf Hf O Hf Hf O O Mg O O O Mg Ca Mg Mg O O Mg O Mg Ca O O", "tags": "0001110111010010110000111011001110100011000101001010110000100111100011111221121121211121112222111222211222222112111211222111222222121121121112211111111111111111", "positions_angstrom": [[0.65, 7.372, 8.564], [7.923, 1.244, 8.793], [8.606, 9.774, 5.78], [0.806, 5.158, 13.511], [3.381, 9.418, 9.817], [7.419, 7.18, 9.903], [7.054, 9.508, 6.223], [4.591, 2.291, 11.86], [7.718, 2.853, 9.104], [4.829, 6.064, 15.28], [3.577, 5.791, 7.155], [9.979, 8.256, 13.457], [9.646, 9.429, 8.088], [1.666, 3.479, 5.228], [6.066, 8.061, 10.004], [0.365, 2.667, 7.326], [9.74, 5.139, 11.369], [3.799, 7.057, 10.622], [6.63, 6.561, 6.958], [2.725, 1.775, 6.85], [2.504, 6.864, 6.556], [7.392, 6.573, 8.403], [0.876, 3.796, 14.357], [2.013, 0.685, 11.396], [8.471, 3.147, 14.368], [6.426, 0.661, 8.53], [5.738, 0.435, 9.938], [8.2, 4.498, 11.544], [10.016, 9.482, 6.52], [9.395, 3.806, 5.455], [8.515, 3.271, 10.467], [7.432, 6.022, 11.142], [8.62, 7.192, 17.097], [0.58, 0.2, 6.337], [8.712, 1.754, 13.641], [1.262, 1.297, 7.339], [8.175, 3.65, 7.768], [7.003, 2.709, 5.529], [6.499, 3.889, 12.01], [4.167, 4.509, 10.656], [0.353, 3.848, 6.179], [1.536, 0.612, 8.768], [5.041, 6.431, 7.247], [6.154, 3.203, 9.547], [3.737, 4.37, 6.409], [4.559, 8.491, 10.535], [5.783, 1.675, 5.838], [3.136, 2.977, 5.844], [8.397, 4.413, 13.272], [4.432, 2.27, 5.111], [1.792, 4.003, 15.662], [7.929, 3.869, 6.182], [3.132, 5.659, 10.191], [1.995, 10.257, 10.082], [6.676, 9.743, 7.796], [6.801, 7.912, 6.053], [5.627, 1.62, 7.473], [6.175, 0.134, 5.396], [5.112, 1.567, 16.748], [0.434, 5.36, 6.796], [0.163, 8.031, 6.103], [10.184, 8.484, 9.284], [8.853, 7.946, 10.06], [7.143, 3.208, 15.309], [0.564, 8.584, 14.667], [0.928, 6.899, 7.009], [2.892, 5.455, 8.586], [7.207, 5.324, 6.071], [5.329, 3.441, 10.941], [0.524, 5.812, 12.044], [1.764, 5.524, 11.038], [4.88, 9.108, 11.988], [10.118, 8.688, 16.581], [1.57, 0.228, 20.876], [10.315, 8.333, 22.886], [6.814, 6.791, 19.232], [1.72, 7.358, 18.795], [3.318, 1.645, 21.36], [8.558, 1.802, 17.229], [2.531, 9.112, 18.864], [6.819, 0.275, 22.831], [8.794, 7.391, 14.108], [10.316, 6.893, 21.363], [6.946, 9.543, 18.127], [5.808, 6.499, 14.058], [1.607, 0.396, 18.643], [5.066, 8.008, 21.072], [4.536, 4.476, 15.194], [2.505, 8.752, 15.688], [9.994, 9.504, 18.436], [5.067, 9.481, 22.461], [8.578, 5.48, 20.877], [3.317, 0.276, 22.832], [8.564, 8.006, 21.075], [3.441, 3.037, 16.361], [1.242, 10.067, 16.672], [9.349, 9.667, 12.95], [6.813, 8.334, 22.889], [5.066, 2.759, 21.069], [6.818, 5.524, 22.831], [5.067, 4.231, 22.46], [10.379, 2.8, 17.303], [5.537, 6.549, 16.739], [10.32, 5.524, 22.836], [3.317, 5.526, 22.834], [3.318, 8.336, 22.887], [8.578, 0.228, 20.877], [1.569, 5.478, 20.877], [10.319, 0.274, 22.834], [6.973, 8.319, 16.602], [10.332, 1.551, 19.085], [8.567, 2.757, 21.074], [3.475, 6.488, 19.121], [10.316, 6.874, 19.296], [8.491, 9.63, 15.943], [1.566, 8.006, 21.076], [3.24, 1.291, 19.268], [5.26, 5.583, 18.68], [3.315, 6.896, 21.361], [6.814, 6.895, 21.363], [1.567, 9.481, 22.462], [4.654, 3.863, 17.815], [9.939, 4.442, 18.099], [1.154, 2.546, 13.387], [5.072, 0.232, 20.876], [10.319, 3.084, 22.884], [8.567, 9.48, 22.461], [6.815, 3.085, 22.885], [1.57, 2.756, 21.072], [1.569, 4.23, 22.461], [8.492, 0.299, 18.722], [3.319, 3.084, 22.886], [7.116, 4.471, 18.276], [8.649, 5.858, 18.695], [6.816, 1.647, 21.361], [1.315, 7.388, 16.894], [4.118, 9.491, 16.65], [8.57, 4.23, 22.461], [4.831, 0.255, 15.159], [1.784, 2.105, 17.302], [6.654, 2.719, 17.459], [10.318, 1.643, 21.36], [5.068, 5.481, 20.875], [3.791, 2.025, 14.595], [5.502, 0.48, 11.8], [9.895, 3.48, 15.211], [0.642, 9.314, 10.301], [3.375, 9.779, 14.169], [7.9, 10.44, 14.146], [4.797, 10.286, 18.708], [7.524, 6.279, 13.34], [5.571, 2.934, 13.81], [6.154, 9.127, 14.929], [0.294, 7.395, 12.316], [2.851, 1.763, 12.792], [6.826, 1.581, 19.143], [4.77, 8.206, 13.673], [10.31, 1.021, 12.164], [3.587, 7.099, 15.013], [6.113, 0.89, 13.675]]}, "structure_after_r2SCAN": {"cell_angstrom": [10.5, 10.5, 28.0], "elements": "O O O O O Si Si O Si Si Si Si O O O O O O Si O O O Si O Si Si O Si Si O O O O O O Si O O O O Si O O O O Si Si Si O O O Si Si Si O O O O O O O Si O O O Si O O Si Si O O Hf O O O Hf Hf O O O O Hf O O Hf O O Hf O Hf O O O Hf O O O O O Hf Hf O O O O O O O Hf O O O O O O O Hf Hf Hf Hf O O O O O Hf O O Hf Hf O O Hf Hf O O Hf Hf O Hf Hf O O Mg O O O Mg Ca Mg Mg O O Mg O Mg Ca O O", "tags": "0001110111010010110000111011001110100011000101001010110000100111100011111221121121211121112222111222211222222112111211222111222222121121121112211111111111111111", "positions_angstrom": [[0.65, 7.372, 8.564], [7.923, 1.244, 8.793], [8.606, 9.774, 5.78], [0.793, 5.277, 13.409], [3.407, 9.447, 9.697], [7.438, 7.216, 9.876], [7.054, 9.508, 6.223], [4.613, 2.365, 11.785], [7.744, 2.852, 9.095], [4.951, 6.148, 15.058], [3.577, 5.791, 7.155], [10.104, 8.391, 13.252], [9.646, 9.429, 8.088], [1.666, 3.479, 5.228], [6.089, 8.088, 9.964], [0.365, 2.667, 7.326], [9.78, 5.203, 11.21], [3.792, 7.136, 10.572], [6.63, 6.561, 6.958], [2.725, 1.775, 6.85], [2.504, 6.864, 6.556], [7.392, 6.573, 8.403], [0.963, 3.909, 14.216], [2.079, 0.681, 11.36], [8.57, 3.243, 14.221], [6.426, 0.661, 8.53], [5.713, 0.438, 9.909], [8.252, 4.546, 11.458], [10.016, 9.482, 6.52], [9.395, 3.806, 5.455], [8.569, 3.266, 10.439], [7.468, 6.055, 11.089], [8.763, 7.335, 16.856], [0.58, 0.2, 6.337], [8.81, 1.868, 13.472], [1.262, 1.297, 7.339], [8.175, 3.65, 7.768], [7.003, 2.709, 5.529], [6.577, 3.91, 11.937], [4.292, 4.633, 10.622], [0.353, 3.848, 6.179], [1.536, 0.612, 8.768], [5.041, 6.431, 7.247], [6.19, 3.22, 9.504], [3.737, 4.37, 6.409], [4.583, 8.553, 10.446], [5.783, 1.675, 5.838], [3.136, 2.977, 5.844], [8.487, 4.522, 13.158], [4.432, 2.27, 5.111], [1.904, 4.13, 15.496], [7.929, 3.869, 6.182], [3.186, 5.709, 10.167], [2.032, 10.254, 10.052], [6.676, 9.743, 7.796], [6.801, 7.912, 6.053], [5.627, 1.62, 7.473], [6.175, 0.134, 5.396], [5.26, 1.679, 16.583], [0.434, 5.36, 6.796], [0.163, 8.031, 6.103], [10.203, 8.496, 9.282], [8.861, 7.986, 10.052], [7.242, 3.327, 15.152], [0.715, 8.731, 14.429], [0.928, 6.899, 7.009], [2.892, 5.455, 8.586], [7.207, 5.324, 6.071], [5.379, 3.499, 10.89], [0.555, 5.869, 11.916], [1.833, 5.499, 11.004], [4.9, 9.201, 11.877], [10.257, 8.824, 16.334], [1.725, 0.429, 20.606], [10.469, 8.534, 22.617], [6.959, 6.991, 18.951], [1.867, 7.494, 18.556], [3.472, 1.846, 21.09], [8.693, 1.964, 16.999], [2.667, 9.254, 18.584], [6.974, 0.476, 22.561], [8.925, 7.56, 13.971], [10.47, 7.094, 21.093], [7.086, 9.701, 17.909], [5.919, 6.579, 13.831], [1.736, 0.541, 18.391], [5.221, 8.209, 20.803], [4.641, 4.565, 14.975], [2.651, 8.875, 15.495], [10.161, 9.681, 18.187], [5.222, 9.682, 22.192], [8.732, 5.68, 20.607], [3.471, 0.477, 22.563], [8.718, 8.206, 20.805], [3.556, 3.135, 16.206], [1.389, 10.203, 16.417], [9.464, 9.79, 12.735], [6.968, 8.535, 22.619], [5.221, 2.96, 20.8], [6.973, 5.725, 22.562], [5.222, 4.432, 22.19], [10.506, 2.956, 17.103], [5.695, 6.641, 16.49], [10.474, 5.726, 22.567], [3.472, 5.727, 22.564], [3.472, 8.536, 22.617], [8.732, 0.429, 20.607], [1.724, 5.679, 20.608], [10.474, 0.474, 22.564], [7.107, 8.445, 16.414], [10.471, 1.719, 18.854], [8.722, 2.958, 20.804], [3.639, 6.659, 18.848], [10.449, 7.059, 19.039], [8.62, 9.789, 15.758], [1.721, 8.207, 20.806], [3.38, 1.459, 18.991], [5.419, 5.74, 18.436], [3.47, 7.097, 21.092], [6.969, 7.096, 21.093], [1.722, 9.682, 22.192], [4.815, 4.013, 17.586], [10.106, 4.609, 17.891], [1.238, 2.666, 13.241], [5.226, 0.433, 20.606], [10.473, 3.285, 22.614], [8.722, 9.681, 22.192], [6.97, 3.286, 22.616], [1.724, 2.957, 20.803], [1.724, 4.431, 22.192], [8.636, 0.452, 18.456], [3.474, 3.285, 22.616], [7.262, 4.622, 18.101], [8.801, 6.014, 18.448], [6.971, 1.848, 21.091], [1.442, 7.516, 16.664], [4.312, 9.543, 16.453], [8.725, 4.431, 22.191], [4.983, 0.361, 15.013], [1.89, 2.214, 17.066], [6.78, 2.885, 17.26], [10.473, 1.844, 21.09], [5.223, 5.682, 20.606], [3.88, 2.105, 14.482], [5.522, 0.558, 11.748], [9.988, 3.576, 15.055], [0.682, 9.325, 10.27], [3.514, 9.93, 14.003], [8.024, 10.543, 13.956], [4.946, 10.445, 18.475], [7.679, 6.403, 13.231], [5.644, 3.064, 13.698], [6.306, 9.223, 14.72], [0.361, 7.462, 12.129], [2.903, 1.775, 12.74], [6.987, 1.742, 18.916], [4.896, 8.295, 13.529], [10.368, 1.183, 11.96], [3.711, 7.192, 14.822], [6.236, 1.021, 13.54]]}, "run_times": ["melt and quench of 2 cells with the learned potential PET-MAD, 64 runs (160 atoms): 2,763 to 6,867 s each on 4 vCPUs (AMD EPYC).", "r²SCAN relaxation, 128 runs (160 atoms): 96 to 1,149 s each on 16 vCPUs (AMD EPYC, Intel Xeon).", "HSE06 single point, 4 runs (160 atoms): 396 to 776 s each on 16 vCPUs (AMD EPYC, Intel Xeon)."]}